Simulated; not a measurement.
{"formula": "K2Na2Gd4Nb2O13", "space_group": "C2/c", "property": "dielectric response", "method": {"name": "r²SCAN finite displacements for the vibrations and the Born charges, by forces and Berry phases, and HSE06 perturbation theory for the electronic permittivity, at 0 K, in its magnetic order", "program": "dft", "known_error": "In our tests of this method on magnetic insulators in which HSE06 gave a value, most of them with a U, the electronic permittivity was typically 5% from the measured one (12 crystals, whose mean errors reached 10%), and the static one typically 7% (15, many measured at room temperature, whose mean errors reached 21%)."}, "notes": ["Perturbation theory here doesn't take r²SCAN with spin, so the electronic permittivity is HSE06's, on the same structure.", "The indices and the reflectance, at normal incidence, hold well below the gap and above the vibrations, and the polarisability is by Clausius and Mossotti's relation. A single permittivity is a mean over directions, and the single index and the reflectance follow from the mean electronic permittivity. The principal indices are listed lowest first, and the birefringence is their spread.", "Tensors have x along a and y in the plane of a and b, and a Born tensor is that of the atom at its site's listed position, with a row for each direction of the field. An element's sites are numbered in the structure's order.", "The listed frequencies are harmonic, at Γ and transverse, with each degenerate set given once. Stability away from Γ wasn't calculated.", "The remaining notes are on the crystal's structure and ground state.", "In a wide-gap oxide of Ti, V, Nb, Ta, Mo or W, the gap in r²SCAN is typically 0 to 15% below the measured edge of absorption, by our tests.", "r²SCAN can choose the wrong magnetic order, or give one to a crystal that really has none."], "caution": "The crystal's structure or ground state is in some doubt; see the notes after the results.", "values": {"static_permittivity": 12.6, "electronic_permittivity": 3.38, "ionic_permittivity": 9.25, "refractive_index": 1.84, "principal_refractive_indices": [1.816, 1.847, 1.852], "birefringence": 0.036, "reflectance_below_the_gap": 0.087, "electronic_polarisability_Å3_per_formula_unit": 35.7, "static_permittivity_tensor": [[11.5, 0, -0.1], [0, 13.1, 0], [-0.1, 0, 13.3]], "electronic_permittivity_tensor": [[3.32, 0, -0.04], [0, 3.43, 0], [-0.04, 0, 3.39]], "born_charges_e": [{"site": "K", "mean": 1.22, "tensor": [[1.34, 0.01, 0.08], [0.04, 1.15, 0], [0.07, 0.01, 1.18]]}, {"site": "Na", "mean": 1.21, "tensor": [[1.21, -0.01, -0.02], [0.03, 1.23, 0], [0, -0.03, 1.2]]}, {"site": "Gd1", "mean": 3.73, "tensor": [[3.02, 0.37, 0.27], [0.28, 4.81, -0.18], [0.33, -0.21, 3.34]]}, {"site": "Gd2", "mean": 3.67, "tensor": [[3.8, -0.08, -0.71], [-0.18, 3.03, -0.26], [-0.6, -0.3, 4.19]]}, {"site": "Nb", "mean": 4.46, "tensor": [[4.15, 0.14, -0.24], [0.04, 4.7, -0.47], [-0.43, -0.52, 4.53]]}, {"site": "O1", "mean": -2.43, "tensor": [[-2.46, 0, 0.35], [0, -2.09, 0], [0.4, 0, -2.74]]}, {"site": "O2", "mean": -2.42, "tensor": [[-2.18, 0.17, -0.03], [0.16, -2.78, 0.05], [-0.11, 0.1, -2.32]]}, {"site": "O3", "mean": -2.16, "tensor": [[-2.29, 0.41, 0.64], [0.59, -2.42, 0.38], [0.86, 0.38, -1.78]]}, {"site": "O4", "mean": -2.13, "tensor": [[-1.38, 0.09, 0.21], [0.3, -2.44, 0.5], [-0.08, 0.39, -2.58]]}, {"site": "O5", "mean": -2.26, "tensor": [[-1.58, 0.13, 0.21], [0.33, -2.62, 0.55], [-0.01, 0.39, -2.57]]}, {"site": "O6", "mean": -2.2, "tensor": [[-2.06, 0.36, 0.46], [0.5, -2.46, -0.15], [0.7, -0.41, -2.09]]}, {"site": "O7", "mean": -1.9, "tensor": [[-2.82, -0.26, -1.05], [-0.18, -1.16, -0.02], [-0.95, -0.04, -1.73]]}], "infrared_active_frequencies_cm-1": [65, 70, 86, 91, 94, 100, 103, 104, 117, 119, 126, 129, 140, 144, 148, 161, 165, 166, 176, 177, 186, 196, 200, 205, 209, 224, 225, 237, 238, 251, 252, 259, 267, 273, 276, 279, 281, 291, 298, 303, 307, 335, 339, 349, 353, 382, 385, 391, 405, 410, 417, 443, 499, 515, 524, 538, 542, 547, 562, 592, 603, 670, 713, 730, 804, 812], "permittivity_that_each_adds": [0.02, 0.09, 0.04, 0.1, 0.2, 0.28, 0.02, 0.83, 0.09, 0.05, 0.12, 0.06, 0.07, 0.07, 0.09, 0.53, 0.34, 0.29, 0.11, 0.06, 0.28, 0.16, 0.01, 0.05, 0.04, 0.13, 0.02, 0.0, 0.16, 0.36, 0.02, 0.04, 0.03, 0.73, 0.72, 0.04, 0.48, 0.02, 0.06, 0.21, 0.09, 0.0, 0.18, 0.1, 0.07, 0.29, 0.48, 0.12, 0.0, 0.19, 0.02, 0.0, 0.03, 0.1, 0.01, 0.01, 0.03, 0.0, 0.02, 0.19, 0.17, 0.0, 0.01, 0.07, 0.0, 0.06], "other_optical_frequencies_cm-1": [72, 73, 81, 85, 92, 95, 105, 105, 112, 114, 120, 124, 128, 131, 138, 139, 153, 154, 162, 168, 178, 178, 185, 190, 193, 201, 205, 211, 220, 226, 229, 240, 253, 254, 264, 272, 273, 276, 285, 292, 299, 304, 318, 328, 342, 359, 365, 375, 393, 400, 402, 406, 437, 443, 463, 470, 512, 522, 542, 545, 554, 568, 594, 604, 664, 728, 739, 809, 811], "highest_polar_longitudinal_frequency_cm-1": 849}, "structure": {"cell": {"a": 24.022, "b": 5.632, "c": 11.151, "beta": 116.38}, "sites": [["K", "8f", 0.2492, 0.0543, 0.1329], ["Na", "8f", 0.1587, 0.4612, 0.5225], ["Gd", "8f", 0.0623, 0.4632, 0.6717], ["Gd", "8f", 0.0626, 0.0463, 0.9496], ["Nb", "8f", 0.1506, 0.0348, 0.2824], ["O", "4e", 0, 0.7424, 0.25], ["O", "8f", 0.0009, 0.2513, 0.4764], ["O", "8f", 0.0999, 0.2311, 0.3396], ["O", "8f", 0.1298, 0.1905, 0.6373], ["O", "8f", 0.1314, 0.2754, 0.1395], ["O", "8f", 0.1345, 0.2265, 0.877], ["O", "8f", 0.2353, 0.0653, 0.376]], "relaxed_in": "r²SCAN", "starting_structure": "a measured one from the Crystallography Open Database"}, "ground_state": {"method": "r²SCAN", "program": "dft", "energy_above_hull_meV_per_atom": 0, "magnetic_order": "antiferromagnetic", "kind_of_order_is_decided_in_this_method": false}, "notes_on_the_results": {"notes": ["Of the 9.25 that the ions add to the mean permittivity, 0.83 comes from the vibration at 104 cm⁻¹ (kinetic energy 55% K, 26% Gd and 12% O). The lowest vibration that adds 0.1 or more is at 94 cm⁻¹ (58% K and 31% Gd), and adds 0.20. The polar vibrations' mean frequency, weighted by what each adds and taken over inverse squares, is 171 cm⁻¹.", "The lowest optical vibration's kinetic energy is 68% Gd and 16% O, and the highest one's 91% O.", "The structure's symmetry forbids piezoelectricity.", "For comparison, the crystal was relaxed again and calculated wholly in PBEsol. Its volume there is 1.4% smaller. Its gap on the k-mesh is then 3.44 eV. That gives a mean electronic permittivity of 3.90 and a static one of 14.0, with the lowest vibration at 62 cm⁻¹. That relaxation, and any run in PBEsol with phonons or Berry phases, count in this record's times, but not in its values.", "The remaining notes are on the crystal's structure and ground state.", "The magnetic order is undecided, since the lowest states are too close to rank with confidence."]}, "run_times": {"this_property": ["r²SCAN finite-difference Γ-point phonons with their ground state (46 atoms, 16 k-points, spin-polarised): 83 min on 16 vCPUs (Intel Xeon).", "r²SCAN single point with Berry-phase polarisation, 70 runs (46 atoms, 32 k-points, spin-polarised): 65 s to 4.0 min each on 16 vCPUs (Intel Xeon), summing to 2.2 h.", "HSE06 single point (46 atoms, 6 k-points, spin-polarised): 2.4 min on 16 vCPUs (Intel Xeon).", "HSE06 DFPT permittivity and Born charges with their ground state (46 atoms, 6 k-points, further k-points of its own for the field's response, spin-polarised): 18 min on 32 vCPUs (Intel Xeon).", "PBEsol single point, 2 runs (46 atoms, spin-polarised): 19 s (16 k-points) and 1.9 min (64 k-points) on 16 vCPUs (Intel Xeon).", "PBEsol relaxation (46 atoms, 16 k-points, spin-polarised, 7 steps): 47 s on 16 vCPUs (Intel Xeon).", "PBEsol single point with band energies, 2 runs (46 atoms, 64 k-points, spin-polarised): 1.7 min (bands at 19 k-points) and 3.1 min (bands at 45 k-points) on 16 vCPUs (Intel Xeon).", "PBEsol DFPT Γ-point phonons, permittivity and Born charges with their ground state (46 atoms, 16 k-points, further k-points of its own for the field's response, spin-polarised): 12 min on 16 vCPUs (Intel Xeon).", "Together these used 72 vCPU-hours."]}}